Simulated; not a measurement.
{"property": "formation energy and charge levels of a defect in a 2D semiconductor or insulator", "host": "monolayer WSe₂ (2H)", "formula": "WSe2", "defect": "Ti on a site of W beside an adatom of H", "symbol": "Ti_W–H_ad", "series": ["Atoms on a site of W, beside an adatom of H, in monolayer WSe₂, with what is put in changing", "Monolayers with Ti on the site of a cation beside H as an adatom, with the host changing"], "method": "Plane-wave PAW DFT in our DFT code, on a free-standing monolayer that repeats only in its plane, with no symmetry and no vibrations. r²SCAN+rVV10 made 103 rough relaxations in a cell of 48 sites at one k-point, from different sites, remade bonds, random moves and net spins, and from the lowest neutral shapes among 120 relaxations in the learned potential PET-MAD and in another. r²SCAN+rVV10 relaxed the lowest few at each charge in the main cell of 108 sites at Γ, and HSE06, which has no dispersion here, relaxed the lowest few of those, and each charge's shape at the next. r²SCAN+rVV10 also tried HSE06's lowest. rev-vdW-DF2 relaxed only r²SCAN+rVV10's lowest, or failing that HSE06's. Each of these three functionals has its own lattice, which is held. Forces were brought under 0.025 eV/Å. The charges from −2 to +2 were tried. The screened hybrid is a single point on HSE06's structure. It is r²SCAN with a share of exact exchange that follows the sheet's calculated screening, from 6% at short range to 100% at long range. Spin–orbit coupling is only in the values that name it, which are single points with any moment along the normal. Each listed charge's lowest state in the main cell was tested by our DFT code's search for lower electronic states. A charged cell is corrected to a lone defect by our own form of the dielectric-slab correction (after Komsa and others, Phys. Rev. X 4, 031044), with r²SCAN+rVV10's static polarisabilities and the far atoms' potentials.", "lab_check_and_known_error": "This kind missed its lab check for levels, sites and ionisation energies, and passed it for the type of doping. The levels were measured by tunnelling in Mo and W dichalcogenides on substrates, while these sheets are free, and are themselves uncertain by 0.1 to 0.35 eV. With spin–orbit shifts added, HSE06's one-electron levels missed 21 measured depths by 0.30 eV on average (14% of the gap, against a mark of 10%), mostly by being shallower, and ordered 87% of clearly different pairs rightly. Its charge transition levels missed 12 by 0.29 eV (15%), the screened hybrid's by 0.27 (14%), and both ordered only 55% rightly. HSE06 had the measured type of doping in 24 of 26 cases, and the site, shape or spin in 10 of 14, some of them measured on thicker crystals, and two hosts' ionisation energies missed by 3% on average. Before doubtful measurements were set aside those were 25 of 29, 10 of 15 and, for three hosts, 6%. No formation energy was checked against a measurement. In r²SCAN+rVV10, and mostly in Mo and W dichalcogenides, a cell about twice as large moved formation energies and levels by 0.02 eV on average (under 1% of the mean energy or gap), though a shallow carrier's can move by 0.2. In that functional VASP repeated 49 formation energies to 0.02 eV on average (0.7% of their mean size), and 99 levels to under 0.01 eV (0.3% of the gap). In 59 cases from across this kind, a search with three times the starts found an HSE06 state that was over 0.1 eV lower (4% of a typical gap) at 10 of 195 charges, by up to 0.85 eV, though at none in a Mo or W dichalcogenide.", "definitions": "A defect counts as named while its guests stay near their sites and no other atom leaves its own by most of a bond. Other defects of the same atoms, such as swaps, weren't searched in full. Charge transition levels are thermodynamic, between the lowest shapes and spins found at each charge, and include the weakly screened energy of charging a sheet in vacuum. Of the band gaps, only the screened hybrid's and G₀W₀'s have that energy too, so a level just beyond another method's edge (a negative depth) can be inside a free sheet's gap. The screened hybrid's depths can be a few tenths of an eV too large, as its gap is mostly wider than G₀W₀'s and lacks spin–orbit coupling. A substrate or a dielectric would narrow the gap, and make donors and acceptors shallower. A carrier spreads over the cell if its mean weight on the outer half of the atoms is over 60% of that on all. A charge that is only such a carrier isn't counted, and a method that doesn't hold a charge has no value for its levels. A defect that is positive at mid-gap acts as a donor, and one that is negative as an acceptor, while a neutral one may still be a deep trap. There two charges are given where a level lies within 0.1 eV, and a neutral defect's spread carrier counts as given up. The screening length is 2π times the in-plane polarisability. One-electron levels are Kohn–Sham eigenvalues above that method's valence band, aligned by the far atoms with no charge correction. They're among the ten bands on either side of the last filled one, less those that spread over the cell. Without spin or spin–orbit coupling each holds two electrons. HSE06's solid reservoirs have r²SCAN+rVV10's cells, which are scaled to its own minimum unless they hold layers, chains or molecules. In a limit that is rich in one of the host's elements, the monolayer sets the other's, and no further compound is considered. A method in which the monolayer is unstable against its elements has no such limits. Heights count from the bent sheet, and nearest atoms are in Å from the defect's middle, with z along the normal. Moments are Hirshfeld's. A small v is a vacancy.", "notes": ["In HSE06 and r²SCAN+rVV10 neutral Ti_W–H_ad is metastable, since the same atoms are lower as another defect, which is described at the end. No barrier between them was calculated, and no other neutral value is of that form.", "Ti_W–H_ad(+1) has another spin within 0.05 eV in HSE06, so its spin is undecided.", "At the charge +2, HSE06 didn't hold a further hole at the defect.", "In r²SCAN+rVV10 the level to the charge -2 lies well inside the conduction band, and isn't listed.", "In the screened hybrid the charge +1 is stable over less than 0.15 eV, which is within the method's error."], "host_values": {"lattice_constants_Å": {"HSE06": [3.287], "r²SCAN+rVV10": [3.299], "rev-vdW-DF2": [3.304]}, "bonds_in_HSE06_Å": {"W–Se": [2.52]}, "band_gap_eV": {"HSE06": 2.08, "screened hybrid": 2.58, "r²SCAN+rVV10": 1.7, "rev-vdW-DF2": 1.6, "r²SCAN+rVV10 with spin–orbit coupling": 1.41, "G₀W₀ from r²SCAN, on HSE06's structure": 2.35}, "valence_band_from_the_vacuum_eV": {"HSE06": -5.47, "screened hybrid": -5.77, "r²SCAN+rVV10": -5.34, "rev-vdW-DF2": -5.31, "r²SCAN+rVV10 with spin–orbit coupling": -5.09}, "static_screening_length_in_r²SCAN+rVV10_Å": 44.1, "formation_energy_eV_per_formula_unit": {"HSE06": -1.94, "r²SCAN+rVV10": -1.62, "rev-vdW-DF2": -1.48}}, "formation_energy_when_neutral_eV": {"caution": "Some of these results are doubtful; see the notes after them.", "from hcp Ti, H₂ gas and bcc W": {"HSE06": -0.15, "r²SCAN+rVV10": -0.34, "rev-vdW-DF2": -0.17}, "on the two limits": "They are lower bounds, since a guest's own compounds with the host's elements may form first, which can raise them by several eV.", "W-rich, with Ti from hcp Ti and H from H₂ gas": {"HSE06": -0.15, "r²SCAN+rVV10": -0.34, "rev-vdW-DF2": -0.17}, "Se-rich, with Ti from hcp Ti and H from H₂ gas": {"HSE06": -2.1, "r²SCAN+rVV10": -1.96, "rev-vdW-DF2": -1.65}, "notes_on_the_results": {"caution": ["At the charge 0 the same atoms were 0.9 eV lower as another defect, in HSE06, which isn't counted."]}}, "energy_to_part_it_into_its_two_neutral_defects_eV": {"HSE06": 1.5, "r²SCAN+rVV10": 1.42, "rev-vdW-DF2": 1.46}, "charge_with_the_Fermi_level_at_mid_gap": {"HSE06": "-1", "screened hybrid": "-1", "r²SCAN+rVV10": "-1", "rev-vdW-DF2": "-1"}, "charges_stable_within_the_gap": {"HSE06": [0, -1], "screened hybrid": [1, 0, -1]}, "charge_transition_levels": [{"transition": "(+1/0)", "caution": "Some of these results are doubtful; see the notes after them.", "from_the_vacuum_eV": {"HSE06": -5.65, "screened hybrid": -5.64, "r²SCAN+rVV10": -5.56, "rev-vdW-DF2": -5.53}, "above_the_valence_band_eV": {"HSE06": -0.17, "screened hybrid": 0.12, "r²SCAN+rVV10": -0.21, "rev-vdW-DF2": -0.22}, "below_the_conduction_band_eV": {"HSE06": 2.25, "screened hybrid": 2.45, "r²SCAN+rVV10": 1.91, "rev-vdW-DF2": 1.81}, "notes_on_the_results": {"caution": ["The defect overlaps its images, so this value depends on the cell's size. In r²SCAN+rVV10 it moves by -0.18 eV from Γ to the zone's boundary. At the charge +1 the same atoms were 1.0 eV lower as another defect, in r²SCAN+rVV10's rough search, which isn't counted. At the charge 0 the same atoms were 0.9 eV lower as another defect, in HSE06, which isn't counted."]}}, {"transition": "(0/-1)", "caution": "Some of these results are doubtful; see the notes after them.", "from_the_vacuum_eV": {"HSE06": -4.79, "screened hybrid": -4.8, "r²SCAN+rVV10": -4.78, "rev-vdW-DF2": -4.8, "r²SCAN+rVV10 with spin–orbit coupling": -4.65}, "above_the_valence_band_eV": {"HSE06": 0.69, "screened hybrid": 0.96, "r²SCAN+rVV10": 0.56, "rev-vdW-DF2": 0.52, "r²SCAN+rVV10 with spin–orbit coupling": 0.44}, "below_the_conduction_band_eV": {"HSE06": 1.39, "screened hybrid": 1.61, "r²SCAN+rVV10": 1.14, "rev-vdW-DF2": 1.08, "r²SCAN+rVV10 with spin–orbit coupling": 0.97}, "notes_on_the_results": {"caution": ["At the charge 0 the same atoms were 0.9 eV lower as another defect, in HSE06, which isn't counted. At the charge -1 the same atoms were 0.8 eV lower as another defect, in r²SCAN+rVV10's rough search, which isn't counted."]}}], "agreement_of_the_methods": "HSE06, r²SCAN+rVV10 and rev-vdW-DF2 agree on the sign of the formation energy from the elements, and span 0.19 eV, or 56% of the largest. HSE06, screened hybrid, r²SCAN+rVV10 and rev-vdW-DF2 agree on its charge at mid-gap. From the vacuum, the 4 functionals' (+1/0) levels span 0.12 eV, or 6% of HSE06's gap. From the vacuum, the 4 functionals' (0/-1) levels span 0.02 eV, or 1% of HSE06's gap.", "states": [{"charge": 1, "method": "HSE06", "net_spin_μB": 2, "structure": "One Ti lies on a site of W, with 1 H at 1.88 Å, 6 Se at 2.49, 2.54 (×2), 2.57 (×2) and 2.69 Å and 6 W at 3.29 (×2), 3.33 (×2) and 3.39 (×2) Å. One H lies 1.84 Å along the normal and 0.47 Å sideways from a site of W, with 1 Se at 1.61 Å and 1 Ti at 1.88 Å. The Ti and the H are 1.88 Å apart.", "largest_moments_μB": ["W 0.28", "W 0.28", "Ti 0.24", "W 0.08", "W 0.08", "W 0.08", "W 0.08"], "Bader_charges_e": ["Ti +1.57", "H -0.08"], "one_electron_levels_in_the_gap_eV": {"HSE06": ["0.25: down, empty, 65% on W, 28% on Se, 7% on Ti", "0.49: down, empty, 58% on W, 30% on Se, 11% on Ti"]}, "charge_correction_eV": 0.69, "nearest_atoms": ["Ti -0.19 0.11 0.04", "H 0.19 -0.11 1.87", "Se 1.58 -0.91 1.79", "Se -0.23 2.10 1.67", "Se -1.93 -0.86 1.67", "Se 1.43 -0.83 -1.60", "Se -0.22 2.03 -1.61", "Se -1.87 -0.83 -1.61", "W 3.11 0.13 0.05", "W 1.43 -2.76 0.05", "W 1.44 3.01 0.03", "W -1.89 -2.76 0.03", "W -1.88 3.04 0.01", "W -3.58 0.10 0.01", "Se 3.08 2.05 1.69", "Se -0.24 -3.70 1.69"], "next_states_found": [{"higher_by_eV": {"HSE06": 0.01}, "net_spin_μB": 0, "structure": "One Ti lies 0.08 Å sideways from a site of W, with 1 H at 1.87 Å, 6 Se at 2.48, 2.56 (×2), 2.58 (×2) and 2.64 Å and 6 W at 3.22 (×2), 3.33 (×2) and 3.45 (×2) Å. One H lies 1.86 Å along the normal and 0.46 Å sideways from a site of W, with 1 Se at 1.62 Å and 1 Ti at 1.87 Å. The Ti and the H are 1.87 Å apart."}]}, {"charge": 0, "method": "HSE06", "net_spin_μB": 1, "structure": "One Ti lies 0.05 Å sideways from a site of W, with 1 H at 1.89 Å, 6 Se at 2.49, 2.54 (×2), 2.58 (×2) and 2.67 Å and 6 W at 3.26 (×2), 3.33 (×2) and 3.40 (×2) Å. One H lies 1.85 Å along the normal and 0.46 Å sideways from a site of W, with 1 Se at 1.61 Å and 1 Ti at 1.89 Å. The Ti and the H are 1.89 Å apart.", "largest_moments_μB": ["W 0.26", "W 0.26", "Ti 0.14"], "Bader_charges_e": ["Ti +1.56", "H -0.08"], "one_electron_levels_in_the_gap_eV": {"HSE06": ["0.59: down, empty, 56% on W, 31% on Se, 11% on Ti"], "r²SCAN+rVV10 with spin–orbit coupling": ["0.16: empty"]}, "nearest_atoms": ["Ti -0.18 0.10 0.04", "H 0.18 -0.10 1.88", "Se 1.57 -0.91 1.79", "Se -0.23 2.09 1.67", "Se -1.93 -0.86 1.67", "Se 1.43 -0.83 -1.61", "Se -0.22 2.03 -1.61", "Se -1.87 -0.83 -1.61", "W 1.41 -2.75 0.05", "W 3.08 0.14 0.04", "W 1.45 3.00 0.03", "W -1.87 -2.76 0.03", "W -1.87 3.05 0.01", "W -3.58 0.08 0.01", "Se 3.08 2.05 1.70", "Se -0.24 -3.70 1.70"], "next_states_found": [{"higher_by_eV": {"HSE06": 0.14}, "net_spin_μB": 1, "structure": "One Ti lies 0.16 Å sideways from a site of W, with 6 Se at 2.48 (×2), 2.54 (×3) and 2.57 Å and 6 W at 3.15, 3.23, 3.25, 3.41, 3.49 and 3.58 Å. One H lies 1.28 Å beyond the sheet's outer plane of atoms, leaning from its nearest atom, with 1 Se at 1.48 Å. The Ti and the H are 3.77 Å apart."}]}, {"charge": -1, "method": "HSE06", "net_spin_μB": 0, "structure": "One Ti lies on a site of W, with 1 H at 1.87 Å, 6 Se at 2.52 (×3), 2.56 (×2) and 2.69 Å and 6 W at 3.32 Å. One H lies 1.82 Å along the normal and 0.42 Å sideways from a site of W, with 1 Se at 1.64 Å and 1 Ti at 1.87 Å. The Ti and the H are 1.87 Å apart.", "Bader_charges_e": ["Ti +1.55", "H -0.07"], "one_electron_levels_in_the_gap_eV": {"HSE06": ["0.19 (×2): filled, 64% on W, 29% on Se, 7% on Ti"], "r²SCAN+rVV10 with spin–orbit coupling": ["0.15 (×2): filled"]}, "charge_correction_eV": 0.75, "nearest_atoms": ["Ti 0.00 -0.21 0.03", "H 0.00 0.21 1.85", "Se 0.00 1.85 1.76", "Se 1.69 -1.19 1.68", "Se -1.69 -1.19 1.68", "Se 0.00 1.70 -1.60", "Se 1.65 -1.15 -1.62", "Se -1.65 -1.15 -1.62", "W 1.66 -3.08 0.01", "W -1.66 -3.08 0.02", "W 3.32 -0.20 0.03", "W -3.32 -0.20 0.03", "W -1.67 2.66 0.04", "W 1.67 2.66 0.04", "Se 3.31 1.69 1.69", "Se -3.31 1.69 1.69"], "next_states_found": [{"higher_by_eV": {"HSE06": 0.18}, "net_spin_μB": 0, "structure": "One Ti lies 0.12 Å sideways from a site of W, with 6 Se at 2.50 (×4), 2.52 and 2.55 Å and 6 W at 3.22 (×2), 3.32 (×2) and 3.48 (×2) Å. One H lies 1.28 Å beyond the sheet's outer plane of atoms, leaning from its nearest atom, with 1 Se at 1.48 Å. The Ti and the H are 3.79 Å apart."}]}], "lowest_neutral_shapes_of_the_search": [{"method": "r²SCAN+rVV10, roughly, in the small cell", "above_the_lowest_eV": 0.0, "net_spin_μB": 1, "structure": "One Ti lies 0.05 Å sideways from a site of W, with 1 H at 1.89 Å, 6 Se at 2.50, 2.54 (×2), 2.58, 2.60 and 2.68 Å and 6 W at 3.27 (×2), 3.33 (×2), 3.39 and 3.41 Å. One H lies 1.84 Å along the normal and 0.46 Å sideways from a site of W, with 1 Se at 1.62 Å and 1 Ti at 1.89 Å. The Ti and the H are 1.89 Å apart."}, {"method": "r²SCAN+rVV10, roughly, in the small cell", "above_the_lowest_eV": 0.11, "net_spin_μB": 1, "structure": "One Ti lies 0.15 Å sideways from a site of W, with 6 Se at 2.49 (×2), 2.54 (×3) and 2.57 Å and 6 W at 3.17, 3.23, 3.26, 3.40, 3.50 and 3.58 Å. One H lies 1.28 Å beyond the sheet's outer plane of atoms, leaning from its nearest atom, with 1 Se at 1.48 Å. The Ti and the H are 3.79 Å apart."}, {"method": "r²SCAN+rVV10, roughly, in the small cell", "above_the_lowest_eV": 0.27, "net_spin_μB": 1, "structure": "One Ti lies on a site of W, with 6 Se at 2.50 (×2) and 2.55 (×4) Å and 6 W at 3.27, 3.30, 3.33 (×2) and 3.38 (×2) Å. One H lies 0.14 Å beyond the sheet's outer plane of atoms, bridging two atoms, with 1 Se at 1.67 Å and 1 W at 1.82 Å. The Ti and the H are 3.50 Å apart."}], "the_same_neutral_atoms_as_another_defect": {"lower_by_eV": {"HSE06": 0.89, "r²SCAN+rVV10": 0.92}, "method": "HSE06", "net_spin_μB": 1, "structure": "One Ti lies 0.05 Å sideways from a site of W, with 1 H at 1.98 Å, 6 Se at 2.52 (×4) and 2.58 (×2) Å and 6 W at 3.26, 3.29 (×2), 3.34, 3.38 and 3.41 Å. One H lies in the sheet's middle plane, in a hollow, with 2 W at 1.88 Å and 1 Ti at 1.98 Å. The Ti and the H are 1.98 Å apart."}, "run_times": ["r²SCAN+rVV10 single point in our DFT code (48 atoms): 18 s on 4 vCPUs (AMD EPYC).", "r²SCAN+rVV10 rough relaxations of the search, up to eight in turn, in our DFT code, 17 runs (49 atoms): 260 to 2,961 s each on 4 vCPUs (AMD EPYC, Intel Xeon).", "relaxations with a learned potential, and not DFT (49 atoms): 17 s on one shared H100.", "relaxations with the learned potential PET-MAD, and not DFT (49 atoms): 127 s on 16 vCPUs (AMD EPYC).", "r²SCAN+rVV10 single point in our DFT code, 5 runs (108 to 109 atoms): 45 to 170 s each on 16 vCPUs (AMD EPYC, Intel Xeon).", "r²SCAN+rVV10 relaxation in our DFT code, 17 runs (109 atoms): 77 to 635 s each on 16 vCPUs (AMD EPYC, Intel Xeon).", "HSE06 single point in our DFT code (108 atoms): 17 s on one H200.", "HSE06 relaxation in our DFT code, 7 runs (109 atoms): 14 to 25 s each on one H200.", "HSE06 relaxation in our DFT code (109 atoms): 2,709 s on 16 vCPUs (Intel Xeon).", "r²SCAN+rVV10 search for a lower electronic state in our DFT code, 5 runs (109 atoms): 302 to 1,539 s each on 16 vCPUs (AMD EPYC, Intel Xeon).", "HSE06 search for a lower electronic state in our DFT code, 3 runs (109 atoms): 52 to 65 s each on one H200.", "HSE06 search for a lower electronic state in our DFT code, 2 runs (109 atoms): 61 to 110 s each on one H100.", "screened hybrid single point in our DFT code (108 atoms): 36 s on one H200.", "screened hybrid single point with a search for a lower electronic state in our DFT code, 3 runs (109 atoms): 52 to 142 s each on one H200.", "rev-vdW-DF2 single point in our DFT code (108 atoms): 42 s on 16 vCPUs (AMD EPYC).", "rev-vdW-DF2 relaxation with a search for a lower electronic state in our DFT code, 3 runs (109 atoms): 101 to 449 s each on 16 vCPUs (AMD EPYC, Intel Xeon).", "r²SCAN+rVV10 spin–orbit single point in our DFT code (108 atoms): 15 s on one H200.", "r²SCAN+rVV10 spin–orbit single point with a search for a lower electronic state in our DFT code, 3 runs (109 atoms): 21 to 47 s each on one H200."]}